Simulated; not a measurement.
{"formula": "NbFeRuIr", "space_group": "Pmmm", "property": "orbital make-up of the electronic states", "method": {"name": "r²SCAN, with Löwdin's projections of the states", "program": "our DFT code", "known_error": "In our tests on 61 crystals, our DFT code and VASP agreed within 0.05 eV on a centre and 1 point on a share nine times in ten, but another choice of orbitals often changes a share by 10 to 60% of itself, and typically moves a centre by 0.1 eV, or by 0.3 for an early metal's d and 0.7 for a metal's p."}, "notes": ["Our DFT code projects the states on free atoms' orbitals, made orthogonal by Löwdin's method, and our own script averages over energy, so counts and shares are approximate.", "A shell's centre is the mean energy of the middle 80% of its filled states, over all its element's atoms, and its marks are the means around their 10% and 90% points. Its count includes its share of the bonds, so a formally empty shell has one too.", "Energies are from the Fermi level, and states are counted down to −12 eV, or −17 for Nb 4d. A shell may have gaps between its marks, so its centre is a mean and needn't be a level. Weight in a distant band can pull a mark far out, and the centre too.", "Densities of states are of both spins, and are converged to about 5%, except beside narrow peaks and in dips. Those at the Fermi level are averaged over about 0.1 eV, so beside a steep edge they take in its tail.", "The rest of the states lies in shells that aren't named, such as most elements' outer s, or in no orbital, as between the atoms. Most metals' empty p shells aren't projected on, so their neighbours' counts and shares take in part of that weight.", "These states are calculated without spin–orbit coupling, which would split Ir 5d.", "The remaining notes are on the crystal's structure and ground state.", "r²SCAN puts the magnetic metals Cr, Fe and Co too low in energy beside many of their compounds, so one that has been made can seem unstable, most of all where that element is among its competing phases.", "r²SCAN can give a metal moments that are too large, or that the real one lacks, and can choose the wrong order."], "structure": {"cell": {"a": 3.565, "b": 3.964, "c": 4.061}, "sites": [["Nb", "1a", 0, 0, 0], ["Fe", "1g", 0, 0.5, 0.5], ["Ru", "1f", 0.5, 0.5, 0], ["Ir", "1d", 0.5, 0, 0.5]], "relaxed_in": "r²SCAN", "starting_structure": "a calculated one from the Alexandria database"}, "values": {"filled_shells": {"Nb 4d": {"electrons_per_atom": 4.2, "centre_eV": -3.35, "lower_mark_eV": -5.6, "upper_mark_eV": -0.8}, "Fe 3d": {"electrons_per_atom": 6.5, "centre_eV": -3.03, "lower_mark_eV": -5.0, "upper_mark_eV": -0.7}, "Ru 4d": {"electrons_per_atom": 7.4, "centre_eV": -2.7, "lower_mark_eV": -5.1, "upper_mark_eV": -0.7}, "Ir 5d": {"electrons_per_atom": 7.9, "centre_eV": -3.41, "lower_mark_eV": -5.3, "upper_mark_eV": -1.1}}, "states_at_the_fermi_level_per_eV_per_atom": 0.58, "mean_states_per_eV_per_atom_in_ranges_from_the_fermi_level": {"−1.5 to 0 eV": 0.99, "−0.3 to 0 eV": 0.77, "0 to 0.3 eV": 0.58, "0 to 1.5 eV": 0.73}, "shares_at_the_fermi_level_percent": {"Fe 3d": 33, "Ru 4d": 25, "Nb 4d": 16, "Ir 5d": 15, "the rest": 11}, "states_at_the_fermi_level_per_eV_per_atom_of_its_element": {"Nb 4d": 0.36, "Fe 3d": 0.77, "Ru 4d": 0.57, "Ir 5d": 0.34}}, "ground_state": {"method": "r²SCAN", "program": "our DFT code", "energy_above_hull_meV_per_atom": 67, "magnetic_order": "antiferromagnetic"}, "notes_on_the_results": {"notes": ["Within 1.5 eV of the Fermi level the density of states, per eV and atom and averaged over about 0.1 eV, is highest (1.24) at +0.95 eV. Within 1.5 eV of the Fermi level it is lowest (0.45) at +0.50 eV."]}, "run_times": {"this_property": ["Our DFT code, r²SCAN single point with density of states (8 atoms, 360 k-points, 2,592-point k-mesh for the density of states, spin-polarised): 47 s on 16 vCPUs (AMD EPYC)."]}}